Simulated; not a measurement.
{"formula": "La3ON2", "space_group": "Immm", "property": "relaxed structure and formation energy", "method": {"name": "r²SCAN", "program": "dft", "known_error": "On compounds other than oxides and halides in our tests, it missed measured formation enthalpies by 0.06 eV per atom and volumes by 1.6% on average. Its competing phases and elements may have used one too. Put on one zero, their energies agreed within 0.13 meV per atom in nine of ten, but about one magnetic run in fifty ended in another state."}, "notes": ["A learned potential took the relaxation's first steps, and DFT finished it. No distortion of lower symmetry was looked for, except any that an order of spins or orbitals brings, so the crystal may be unstable against one.", "The hull is built from a list of measured and predicted phases of these elements, in the same method. Most of those were relaxed by a learned potential and then loosely by DFT, which in a few left the potential's cell as it was.", "The states at the Fermi level are averaged over about 0.1 eV.", "A label such as La1 counts that element's sites, in the structure's order.", "The formation energy is relative to double hcp La, O₂ molecules and N₂ molecules.", "Our list of phases has no other structure of this formula, so none was compared."], "structure": {"cell": {"a": 3.707, "b": 5.253, "c": 11.127}, "sites": [["La", "2a", 0, 0, 0], ["La", "4i", 0, 0, 0.33], ["O", "2d", 0.5, 0, 0.5], ["N", "4j", 0.5, 0, 0.1683]], "relaxed_in": "r²SCAN", "before_relaxation": {"source": "a calculated one from the Alexandria database", "space_group": "Immm", "cell": {"a": 3.712, "b": 5.263, "c": 11.134}, "sites": [["La", "2a", 0, 0, 0], ["La", "4i", 0, 0, 0.3299], ["O", "2d", 0.5, 0, 0.5], ["N", "4j", 0.5, 0, 0.1682]]}}, "values": {"formation_energy_eV_per_atom": -2.111, "energy_above_hull_meV_per_atom": 0, "cohesive_energy_eV_per_atom": 6.15, "band_gap_eV": 0.0, "states_at_fermi_level_per_eV_per_atom": 0.24, "unenhanced_sommerfeld_coefficient_mJ_per_K2_per_mol_of_atoms": 0.56, "density_g_per_cm3": 7.06, "volume_Å3_per_atom": 18.06, "magnetic_order": "none", "dimensions_of_bonding": 3, "is_polar": false, "nearest_neighbours_Å": {"La–N": 2.58, "La–O": 2.63}, "neighbours": {"La1": "2 O at 2.63 Å and 4 N at 2.63 Å [LaO₂N₄ octahedron]", "La2": "4 N (2 at 2.58 and 2 at 2.63 Å) and 2 O at 2.65 Å [LaN₄O₂ octahedron]", "O": "6 La (2 at 2.63 and 4 at 2.65 Å)", "N": "6 La (2 at 2.58 and 4 at 2.63 Å)"}, "shortest_distances_of_other_pairs_Å": {"La–La": 3.67}, "lowest_mixture_of_other_formulas": [{"formula": "La4ON3", "space_group": "Cmmm", "share_of_atoms": 0.667, "formation_energy_eV_per_atom": -1.973, "structure_is_from": "Alexandria"}, {"formula": "La2ON", "space_group": "R-3m", "share_of_atoms": 0.333, "formation_energy_eV_per_atom": -2.375, "structure_is_from": "Alexandria"}], "energy_above_that_mixture_meV_per_atom": -4}, "notes_on_the_results": {"notes": ["Through its 2 O and 4 N, each La shares edges with 12 La, and corners with 6 La (La–N/O–La 179 to 180°).", "The relaxed crystal is itself among the listed phases, one from Alexandria.", "No lower state came from starting with parallel spins."]}, "run_times": {"relaxation_and_ground_state": ["The learned potential PET-MAD, first guess at the structure, which DFT may not use (6 atoms): 13 s on 4 vCPUs (AMD EPYC).", "r²SCAN single point, 5 runs (6 atoms): from 8 s (320 k-points, light settings) to 15 s (960 k-points) on 4 vCPUs (AMD EPYC), summing to 54 s.", "r²SCAN relaxation (6 atoms, 360 k-points, 5 steps): 19 s on 4 vCPUs (AMD EPYC).", "r²SCAN relaxation (6 atoms, 960 k-points, 4 steps): 14 s on 16 vCPUs (AMD EPYC).", "r²SCAN single point with band energies (6 atoms, 432 k-points, bands at 327 k-points): 11 s on 16 vCPUs (AMD EPYC).", "Together these used 12 vCPU-minutes."]}}